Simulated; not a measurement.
{"formula": "Sr2Ni2Ga3", "space_group": "C2/m", "property": "plasma frequency and Fermi velocity", "method": {"name": "r²SCAN", "program": "The DFT code and BoltzTraP2 26.3.1", "known_error": "In our tests on 28 metals, its plasma frequencies missed the measured ones by 13% in the median and were mostly too high, most of all in the magnets Fe and FeSn, at 1.7 and 2.6 times the measured."}, "notes": ["BoltzTraP2 interpolated the bands from 2944 irreducible k-points. The sums over the Fermi surface are at 300 K, without spin–orbit coupling. The plasma frequency is Drude's, unscreened. All electrons are taken to have one mean free path λ, which isn't calculated. Correlations that make electrons heavier are left out."], "values": {"plasma_frequency_eV": 3.63, "rms_fermi_velocity_1e5_m_per_s": 4.8, "resistivity_times_mean_free_path_1e-16_ohm_m2": 19.5, "lowest_plasma_frequency_eV": 2.92, "highest_plasma_frequency_eV": 4.29, "resistivity_times_mean_free_path_along_best_axis_1e-16_ohm_m2": 15.3, "resistivity_times_mean_free_path_along_worst_axis_1e-16_ohm_m2": 27.9}, "structure": {"cell": {"a": 11.1, "b": 4.005, "c": 7.492, "beta": 122.23}, "sites": [["Sr", "4i", 0.3649, 0, 0.24], ["Ni", "4i", 0.3809, 0, 0.8022], ["Ga", "2a", 0, 0, 0], ["Ga", "4i", 0.1596, 0, 0.4377]], "relaxed_in": "r²SCAN", "starting_structure": "a calculated one from the Alexandria database"}, "ground_state": {"method": "r²SCAN", "program": "dft", "energy_above_hull_meV_per_atom": 63, "magnetic_order": "none"}, "notes_on_the_results": {"notes": ["The plasma frequency is 4.29 eV along b, 3.54 at 18° from the normal to the ab plane and 2.92 at 18° from a, with a root mean square of 3.63. On their own k-mesh, these sums have 0.44 states per eV and atom at the Fermi level.", "The resistivity times λ is 15.3 × 10⁻¹⁶ Ω m² along b, 19.0 at 18° from the normal to the ab plane and 27.9 at 18° from a, with a harmonic mean of 19.5."]}, "run_times": {"this_property": ["r²SCAN single point with band energies, 8 runs (7 atoms, 320 k-points): from 9 s (bands at 148 k-points) to 22 s (bands at 1,472 k-points) on 16 vCPUs (AMD EPYC), summing to 2.0 min.", "BoltzTraP2, band interpolation and Boltzmann transport, 4 runs (7 atoms, 5 bands): from 7 s (148 irreducible k-points) to 60 s (2,944 irreducible k-points) on 4 vCPUs (AMD EPYC), summing to 86 s.", "Together these used 38 vCPU-minutes."]}}